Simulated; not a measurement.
{"material": "amorphous Ge₁₄Se₄₇Te₃₉", "family": "infrared chalcogenide glasses", "design": {"base": "Se", "second": "Ge", "second_percent": 14, "third": "Te", "third_percent": 39, "fourth": null, "fourth_percent": 0}, "nominal_atomic_percent": {"Ge": 14.0, "Se": 47.0, "Te": 39.0}, "method": "One cell of this glass, which learned potentials quenched from the melt and DFT then relaxed. One cell's values scatter about the glass's. The melts were cooled under a load, which was chosen to bring six trial glasses near their measured densities. So fast a quench leaves more disorder than a real glass has, and the composition may really crystallise or unmix. VASP then calculated the cells in r²SCAN+rVV10 at one k-point, without spin. A cell counts as relaxed if no force is over 0.15 eV/Å. A learned potential proposes how the ions follow a strain or a field, and directions in which it slides are pinned. That can leave one cell's modulus a fifth too high. The moduli are Voigt's averages, an upper bound. Neighbours are counted within 0.4 Å of the sum of their covalent radii but not across four-membered rings, and their means are over the atoms. The mean bond length averages each kind of bond's median. The formation energy is from the elements' crystals and molecules, whose runs had their own cutoff and k-meshes, with no correction. The electrons' responses are plain r²SCAN's. The spectrum is of independent electrons on a finer mesh, with the empty bands raised by HSE06's shift. Tauc's line is fitted where α is 100,000 to 400,000 per cm. The index is at 1550 nm, from that spectrum alone. The index leaves out the defects' absorption, below the Tauc gap or under 0.25 eV in r²SCAN. A nearly gapless cell's index can be a fifth from the others'.", "check_against_measurements": {"summary": "Against measurements on chalcogenide films and glasses, this method's mean error, and its root-mean-square error in a change, were: density 3% low and 4% (32 cases, and 1 with no value); Young's modulus 14% low and 20% (32 cases); index 7% high and 11% (18 cases); dielectric constant κ 4% high and 24% (8 cases, and 2 with no value); Tauc gap 22% low and 29% (27 cases). Over amorphous materials of all sorts, they were 1% high and 2% for 50 bond lengths, and 1% high and 13% for 53 coordination numbers. Between like materials the Tauc gap did no better than predicting no change. There were too few cases to judge dielectric constant κ. No formation energy or thermal conductivity was compared.", "properties": {"density": {"bar": "met", "least_change_taken_as_resolved": "10%"}, "Young's modulus": {"bar": "missed, with an error in a change of 20%, against a bar of 13% and 44% for predicting no change", "least_change_taken_as_resolved": "22%"}, "refractive index": {"bar": "missed, with an error in a change of 11%, against a bar of 3.5% and 22% for predicting no change", "least_change_taken_as_resolved": "13%"}, "mean bond length": {"bar": "missed, with an error in a change of 2.7% among films, against a bar of 2% and 22% for predicting no change", "least_change_taken_as_resolved": "4%"}, "mean coordination number": {"bar": "missed, with an error in a change of 13% (15% among films), against a bar of 10% and 69% for predicting no change", "least_change_taken_as_resolved": "17%"}}, "failed": {"Tauc gap, between like materials": "an error in a change of 29%, against a bar of 9% and 24% for predicting no change"}}, "atoms_in_the_cell": {"Ge": 14, "Se": 47, "Te": 39}, "density_g_per_cm3": 4.921, "youngs_modulus_gpa": 17.062, "mean_coordination": 2.32, "mean_bond_length_angstrom": 2.535, "formation_energy_ev_per_atom": -0.024, "refractive_index": 3.469, "tauc_gap_ev": 0.955, "bulk_modulus_gpa": 13.346, "shear_modulus_gpa": 6.629, "hse06_gap_between_levels_at_gamma_ev": 0.34, "failures": ["It gave no response to a field. Its gap in r²SCAN is under 0.25 eV, which is too narrow for a finite field."], "structure_from_the_learned_potential": {"cubic_cell_side_angstrom": 14.788, "positions_angstrom": {"Ge": [[9.271, 13.784, 8.735], [8.305, 8.328, 5.586], [10.803, 5.26, 11.304], [8.507, 7.125, 12.833], [5.45, 4.936, 13.962], [14.756, 1.373, 4.274], [11.691, 12.063, 6.818], [0.422, 9.649, 11.891], [8.497, 2.65, 2.339], [14.147, 12.525, 5.035], [7.039, 4.875, 5.186], [13.6, 14.733, 13.132], [8.816, 8.724, 1.905], [13.027, 11.81, 13.765]], "Se": [[6.67, 7.738, 1.41], [12.163, 11.281, 4.615], [12.992, 9.677, 12.8], [0.69, 1.338, 6.596], [6.467, 2.736, 14.039], [0.502, 5.689, 8.042], [8.868, 4.576, 3.718], [3.622, 11.817, 1.802], [9.389, 10.229, 0.108], [11.68, 10.583, 8.697], [3.647, 5.216, 0.543], [11.713, 13.381, 12.574], [6.219, 2.519, 1.568], [0.326, 12.963, 13.685], [6.3, 7.164, 5.059], [1.105, 10.92, 5.269], [10.005, 6.676, 5.903], [2.028, 10.231, 13.567], [8.655, 10.014, 3.906], [12.457, 1.888, 4.343], [10.18, 3.5, 0.817], [13.528, 13.567, 7.064], [12.343, 11.574, 1.271], [5.13, 3.6, 4.633], [9.156, 3.551, 11.77], [13.358, 1.261, 0.35], [12.932, 4.493, 10.811], [9.562, 13.005, 6.51], [5.097, 5.821, 11.822], [1.51, 2.552, 3.03], [0.564, 11.238, 10.102], [8.85, 0.985, 3.982], [8.96, 11.957, 10.195], [0.008, 13.957, 3.258], [0.625, 7.457, 11.08], [7.554, 5.994, 0.093], [10.782, 6.647, 13.243], [8.268, 9.261, 7.773], [14.06, 1.39, 11.392], [3.491, 2.71, 12.106], [7.709, 4.495, 7.465], [10.047, 6.667, 9.572], [0.39, 4.74, 5.899], [10.377, 6.948, 2.053], [2.972, 8.685, 7.228], [11.133, 0.314, 9.413], [7.335, 0.324, 8.465]], "Te": [[7.511, 6.196, 10.596], [9.338, 14.202, 0.387], [7.802, 9.596, 12.983], [10.173, 2.26, 7.964], [3.72, 13.634, 12.787], [2.819, 6.242, 3.748], [14.784, 3.378, 13.997], [12.536, 8.31, 2.199], [11.718, 14.047, 1.736], [2.276, 1.297, 13.739], [3.884, 4.553, 6.673], [14.059, 9.76, 8.476], [0.129, 6.861, 4.465], [2.311, 2.51, 9.784], [3.155, 0.743, 6.28], [0.096, 4.707, 1.663], [0.868, 9.955, 2.88], [4.923, 9.7, 10.439], [5.695, 14.142, 10.328], [7.775, 13.334, 12.093], [4.647, 10.329, 5.961], [14.325, 7.212, 0.312], [7.783, 13.745, 2.797], [12.311, 3.303, 6.594], [1.338, 14.752, 10.037], [3.271, 13.498, 8.135], [12.33, 7.742, 6.012], [5.972, 11.651, 0.857], [3.359, 8.803, 2.833], [1.934, 6.278, 13.102], [12.727, 6.001, 8.557], [6.38, 11.026, 8.04], [3.798, 8.44, 13.056], [5.768, 14.182, 14.531], [10.662, 2.317, 13.404], [3.533, 13.736, 3.62], [5.601, 3.308, 8.441], [4.592, 7.539, 8.773], [5.783, 13.197, 5.04]]}}, "structure_relaxed_by_dft": {"cubic_cell_side_angstrom": 14.851, "positions_angstrom": {"Ge": [[9.283, 13.754, 8.664], [8.233, 8.233, 5.537], [10.879, 5.084, 11.339], [8.564, 7.189, 12.76], [5.577, 4.951, 13.937], [0.018, 1.612, 4.32], [11.872, 12.166, 6.925], [0.502, 9.805, 12.054], [8.445, 2.621, 2.327], [14.374, 12.772, 5.183], [6.858, 4.812, 5.157], [13.83, 0.012, 13.374], [8.805, 8.734, 1.887], [13.158, 11.958, 14.003]], "Se": [[6.676, 7.779, 1.308], [12.553, 11.276, 4.812], [13.128, 9.827, 12.99], [0.681, 1.522, 6.622], [6.675, 2.802, 13.958], [0.667, 6.193, 8.23], [8.697, 4.597, 3.666], [3.565, 11.519, 1.829], [9.499, 10.212, 0.095], [11.926, 10.689, 8.807], [3.811, 5.309, 0.481], [11.929, 13.569, 12.758], [6.233, 2.416, 1.381], [0.426, 13.051, 13.977], [6.203, 7.124, 5.044], [1.406, 11.196, 5.313], [9.887, 6.584, 6.021], [2.133, 10.243, 13.728], [8.651, 9.977, 3.938], [12.671, 2.481, 4.3], [10.196, 3.578, 0.925], [13.561, 13.841, 7.143], [12.37, 11.764, 1.417], [4.834, 3.709, 4.574], [9.482, 3.209, 11.845], [13.665, 1.423, 0.478], [13.161, 4.618, 10.96], [9.673, 12.888, 6.483], [5.183, 5.945, 11.836], [1.614, 2.601, 2.99], [0.687, 11.417, 10.283], [8.658, 1.029, 4.075], [8.974, 11.952, 10.203], [0.044, 14.204, 3.367], [0.642, 7.623, 11.173], [7.65, 6.064, 0.003], [10.847, 6.713, 13.102], [8.252, 9.16, 7.742], [14.249, 1.556, 11.699], [3.932, 2.548, 11.993], [7.535, 4.317, 7.402], [10.068, 6.109, 9.408], [0.289, 5.095, 6.205], [10.395, 6.992, 2.122], [2.937, 8.711, 7.184], [11.145, 0.2, 9.369], [7.315, 0.182, 8.395]], "Te": [[7.562, 6.119, 10.59], [9.474, 14.391, 0.528], [7.851, 9.666, 13.053], [10.245, 2.176, 7.931], [4.031, 13.476, 13.005], [1.93, 5.797, 3.215], [0.116, 3.346, 13.85], [12.506, 8.448, 2.109], [11.893, 14.256, 1.878], [2.789, 1.073, 13.64], [3.709, 4.573, 6.724], [14.361, 9.988, 8.562], [13.97, 6.851, 4.619], [2.427, 2.574, 9.848], [3.054, 0.718, 6.055], [14.686, 4.894, 1.484], [0.764, 10.166, 3.004], [4.855, 9.651, 10.455], [5.742, 14.093, 10.383], [7.913, 13.426, 12.014], [4.669, 10.285, 5.887], [14.187, 7.336, 0.173], [7.889, 13.775, 2.801], [12.411, 3.37, 6.778], [1.415, 0.021, 9.902], [3.152, 13.607, 8.042], [12.019, 8.013, 6.195], [5.992, 11.45, 1.054], [2.735, 8.303, 2.453], [1.953, 6.358, 13.106], [12.948, 6.258, 8.911], [6.402, 10.961, 7.992], [3.892, 8.418, 13.066], [5.92, 14.059, 0.172], [10.978, 2.356, 13.713], [3.394, 13.585, 3.564], [5.375, 3.166, 8.389], [4.551, 7.524, 8.701], [5.595, 13.192, 5.044]]}}, "run_times": ["melt and quench on a learned NEP in LAMMPS, and an anneal on PET-MAD-S 1.6, 6 runs (100 atoms): 1,098 to 1,154 s each on 4 vCPUs (AMD EPYC).", "r²SCAN+rVV10 relaxation in VASP, 6 runs (100 atoms): 895 to 1,883 s each on 16 vCPUs (AMD EPYC, Intel Xeon).", "a step, with no result, 4 runs: 66 to 161 s each on 16 vCPUs (AMD EPYC, Intel Xeon).", "r²SCAN+rVV10 elastic constants in VASP, 6 runs (100 atoms): 984 to 2,253 s each on 16 vCPUs (AMD EPYC, Intel Xeon).", "HSE06 levels in VASP, 4 runs (100 atoms): 253 to 345 s each on 16 vCPUs (AMD EPYC).", "r²SCAN optical spectrum in VASP, 4 runs (100 atoms): 557 to 1,071 s each on 16 vCPUs (AMD EPYC)."]}